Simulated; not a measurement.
{"formula": "C18H16N2S3", "space_group": "C2/c", "property": "effective masses", "method": {"name": "r²SCAN+rVV10 without spin–orbit coupling or phonons, as the bare bands' conductivity masses, averaged over each edge's carriers at 300 K", "program": "The DFT code and BoltzTraP2 26.3.1"}, "notes": ["A carrier's mass is the harmonic mean over directions.", "The distance to the next band is the least at one k-point, among the states within 0.1 eV of the edge.", "A density-of-states mass gives the effective density of states at 300 K, and can lie under the conductivity mass where a band isn't parabolic.", "Values are capped at 50 mₑ. A heavier mass is only rough, and the interpolation's noise can make it far too light.", "Coordinates of k are in the reciprocal axes of the conventional cell.", "The remaining notes are on the crystal's structure and ground state.", "In a crystal of molecules, the gap in r²SCAN+rVV10 was typically 35 to 45% narrower than by G₀W₀ in our tests."], "values": {"electron_mass_mₑ": 6.1, "electron_masses_by_direction_mₑ": {"along b": 3.2, "at 2° from the normal to the bc plane": 7.8, "at 2° from c": 18}, "electron_density_of_states_mass_mₑ": 6.8, "effective_density_of_conduction_states_at_300_K_per_cm3": 4.4e+20, "conduction_bottom_at": "zone-boundary point k = (0.5, 0.5, 0)", "distance_to_the_next_conduction_band_eV": 0.0, "hole_mass_mₑ": 18, "hole_masses_by_direction_mₑ": {"along c": 6.5, "along b": "over 50", "normal to the bc plane": "over 50"}, "hole_density_of_states_mass_mₑ": 11, "effective_density_of_valence_states_at_300_K_per_cm3": 9.8e+20, "valence_top_at": "zone-boundary point k = (0.5, 0.5, 0)", "distance_to_the_next_valence_band_eV": 0.0}, "structure": {"cell": {"a": 30.809, "b": 4.893, "c": 11.081, "beta": 110.59}, "sites": [["C", "8f", 0.0475, 0.015, 0.319], ["C", "8f", 0.0472, 0.1132, 0.9436], ["C", "8f", 0.0861, 0.3097, 0.9993], ["C", "8f", 0.1398, 0.3533, 0.6356], ["C", "8f", 0.1464, 0.4265, 0.5199], ["C", "8f", 0.1672, 0.1573, 0.7188], ["C", "8f", 0.1811, 0.298, 0.4871], ["C", "8f", 0.2012, 0.0301, 0.6835], ["C", "8f", 0.208, 0.099, 0.5686], ["H", "8f", 0.0147, 0.2229, 0.928], ["H", "8f", 0.0465, 0.1421, 0.7481], ["H", "8f", 0.0492, 0.0468, 0.5144], ["H", "8f", 0.0791, 0.1325, 0.3362], ["H", "8f", 0.1615, 0.1053, 0.807], ["H", "8f", 0.1859, 0.3527, 0.3977], ["H", "8f", 0.223, 0.1253, 0.2455], ["H", "8f", 0.2345, -0.0063, 0.543], ["N", "8f", 0.1157, 0.3808, 0.946], ["S", "4e", 0, 0.252, 0.25], ["S", "8f", 0.0933, 0.4654, 0.1477]], "relaxed_in": "r²SCAN+rVV10", "starting_structure": "a measured one from the Crystallography Open Database"}, "ground_state": {"method": "r²SCAN+rVV10", "program": "dft", "energy_above_hull_meV_per_atom": 165, "magnetic_order": "none"}, "notes_on_the_results": {"notes": ["Holes, whose edge lies at the zone-boundary point k = (0.5, 0.5, 0): 6.45 mₑ along c, 74 along b and 2300 normal to the bc plane, with a harmonic mean of 17.8. Their density-of-states mass, with all bands and valleys, is 11.5 mₑ. At the edge's own wavevector, the next band lies 0.13 eV lower. Among the states within 0.1 eV of the edge, that vertical distance falls to zero."], "on_the_method": {"known_error": "We have no test on crystals of molecules or on bands as narrow as its electrons' and holes', whose masses depend strongly on the functional, and whose real carriers often hop as small polarons."}}, "run_times": {"this_property": ["r²SCAN+rVV10 single point with band energies, 6 runs (78 atoms, 15 k-points): from 17 s (bands at 2 k-points) to 4.2 min (bands at 320 k-points) on 16 vCPUs (Intel Xeon), summing to 11 min.", "BoltzTraP2, band interpolation and Boltzmann transport (78 atoms, 12 bands, 342 irreducible k-points): 4 s on 4 vCPUs (AMD EPYC).", "Together these used 2.8 vCPU-hours."]}}